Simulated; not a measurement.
{"formula": "TiAl3", "space_group": "Pm-3m", "property": "dilute substitutional solute", "of": {"solute": "Pt"}, "method": {"name": "r²SCAN supercell, relaxed in a fixed cell and corrected for its strain", "program": "dft", "known_error": "In pure non-magnetic metals, plain r²SCAN missed 22 measured heats of solution by 0.13 eV on average and up to 0.5, 32 changes of volume by 0.6 Å³ and up to 3.8, with transition metals' the worst, and 18 bindings with a vacancy by 0.07 eV and up to 0.2, and all three heats at saturation were 0.3 to 0.7 eV too high; no compound was checked."}, "notes": ["One atom of Pt took the place of one of Al or Ti in a supercell of 48 atoms that repeats every 9.7 Å, and the atoms were relaxed in the fixed cell. Each of two unlike sites was calculated."], "caution": "The crystal's structure or ground state is in some doubt; see the notes after the results.", "structure": {"cell": {"a": 3.956}, "sites": [["Ti", "1a", 0, 0, 0], ["Al", "3c", 0, 0.5, 0.5]], "relaxed_in": "r²SCAN", "starting_structure": "a calculated one from the Materials Cloud three-dimensional crystals database, as copied in the data set Massive Atomic Diversity"}, "values": {"replaces": "Al", "heat_of_solution_from_its_element_eV": -2.76, "chemical_potential_of_the_replaced_atom_for_that_heat_from_its_element_eV": -0.22, "heat_of_solution_at_saturation_eV": -0.3, "change_of_volume_Å3_per_solute_atom": -2.7, "strongest_binding_with_a_neighbouring_vacancy_that_is_not_rare_at_that_chemical_potential_eV": -0.1, "that_vacancy_is_of": "Ti"}, "ground_state": {"method": "r²SCAN", "program": "dft", "energy_above_hull_meV_per_atom": 33, "magnetic_order": "none"}, "notes_on_the_results": {"notes": ["Its heat of solution on Al is −2.76 eV, counted from fcc Pt (space group Fm-3m), so dissolving it gives off heat. That is for the growth of the host that favours the solute most, with a chemical potential, counted from the element at 0 K, of −0.22 eV for Al, in equilibrium with solid Ti₃Al₇ from Alexandria. The heat would be −1.51 eV on Ti, in the growth that favours each. So those differences needn't be site preferences. The Pt prefers the site of Al to that of Ti by 1.91 eV where the host is grown poorest in Al, and the site of Al to that of Ti by 1.03 eV where it is poorest in Ti. At saturation the heat on Al is −0.30 eV, with chemical potentials, counted from the elements at 0 K, of −2.46 eV for Pt and −0.22 eV for Al, in equilibrium with solid PtAl₂ from the Materials Project and solid TiAl₂ from the Materials Project. With little or no cost even then, it may dissolve far beyond the dilute limit, or form a compound that isn't listed.", "With the Pt on Al, relaxing moves the nearest atoms: 4 Ti by 0.11 Å outwards; 8 Al by 0.09 Å inwards. The Pt stays on the site, and as nearest neighbours has 8 Al at 2.71 Å and 4 Ti at 2.91 Å. By the cell's stress and the host's bulk modulus, each atom of Pt would shrink the crystal by 2.7 Å³, or 17% of a mean atom's volume. The Pt has next to no moment.", "On Ti the Pt would change the volume by −0.6 Å³, and has 12 Al at 2.76 Å.", "Its binding energy with a vacancy of Ti at 2.80 Å is −0.10 eV, so they repel. There the Pt, which is on Al, hardly moves towards the empty site or away. With other neighbours it is −0.27 eV for Al at 2.80 Å. Each is counted from the solute and the vacancy in cells of their own, with every cell corrected for its strain. A lone vacancy takes 0.19 eV on Ti and 0.85 eV on Al, in the growth for which the heat of solution is given. A kind that takes over 0.3 eV more than the cheapest is rare, and its binding doesn't count.", "No site between the atoms was calculated. Each cell was relaxed again after the Pt, or a lone vacancy's neighbour, had been pushed 0.3 Å off its place, so that no symmetry could hold it. That gained no more than 0.02 eV. A lower form may still have been missed. Zero-point motion and the entropy of vibrations are left out.", "The remaining notes are on the crystal's structure and ground state.", "The crystal lies 33 meV per atom above another structure of this formula, in space group I4/mmm."]}, "run_times": {"this_property": ["Choice of a supercell: 3 s on 16 vCPUs (Intel Xeon).", "r²SCAN single point, 3 runs (4 atoms, 2,592 k-points): 10 to 18 s each on 4 vCPUs, summing to 45 s.", "r²SCAN single point, 16 runs: from 27 s (48 atoms, 3×3×3 k-mesh, spin-polarised) to 3.4 min (48 atoms, 6×6×6 k-mesh) on 16 vCPUs (AMD EPYC), summing to 21 min.", "r²SCAN relaxation in a fixed cell, 19 runs (3×3×3 k-mesh): from 16 s (48 atoms, 5 steps) to 53 s (47 atoms, 5 steps) on 16 vCPUs, summing to 9.8 min.", "Together these used 8.3 vCPU-hours.", "Its runs, timed or not, include those on the perfect crystal, but not any shared ones behind its elements' energies and its competing phases."]}}